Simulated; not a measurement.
{"formula": "Pu3F8", "space_group": "Pm-3m", "property": "optical response and colour of a metal", "method": {"name": "r²SCAN+U (U = 1 eV on Pu)", "program": "dft", "known_error": "In our tests on 21 metals, its reflectance near 633 nm missed the measured one by 4 percentage points in the median, but by 19 to 28 in copper, TiN and AuAl₂, and in an earlier test by 38 in VN."}, "notes": ["The spectrum is that of independent particles, without local fields or spin–orbit coupling. The free electrons' damping isn't calculated, but taken as 0.1 eV. The transitions between bands are smeared by 0.1 eV, and their lifetimes, which would smooth peaks and dips, are left out.", "A reflectance is a flat surface's at normal incidence, and the colour is that of its mirror reflection in daylight. They and ε are means over polarisations. The film is free-standing and has that mean ε, and the sunlight is AM1.5G. The sphere is far smaller than the wavelength, and a value for a range is a mean over photon energy.", "The lowest plasmon is taken as the first energy at which ε₁ rises through zero with an ε₂ under 2, or under 5 if that zero is sharp. The strongest peak of energy loss can lie far higher.", "The remaining notes are on the crystal's structure and ground state.", "The ground state's moments on plutonium are the spins alone, without the orbital moments that spin–orbit coupling brings. The real moments on plutonium, and their order, may be quite different, and in many such metals they vanish.", "An order of f orbitals can distort a crystal far more here than it really does.", "r²SCAN+U can choose the wrong magnetic order, or give one to a crystal that really has none."], "caution": "The crystal's structure or ground state is in some doubt; see the notes after the results.", "structure": {"cell": {"a": 5.739}, "sites": [["Pu", "3c", 0, 0.5, 0.5], ["F", "8g", 0.2638, 0.2638, 0.2638]], "relaxed_in": "r²SCAN+U (U = 1 eV on Pu)", "starting_structure": "a calculated one from the Alexandria database"}, "values": {"unscreened_plasma_energy_of_free_electrons_eV": 0.6, "polarisation_of_plasmon_and_onset": "in the direction in which the crystal conducts best", "lowest_plasmon_eV": 0.64, "interband_onset_eV": 3.34, "width_of_clear_window_above_plasmon_eV": 2.7, "reflectance_percent": {"450 nm": 8, "550 nm": 6, "633 nm": 6, "650 nm": 6}, "permittivity_at_633_nm": {"ε1": 2.7, "ε2": 0.32}, "interband_ε2": {"0.5 eV": 0.0, "0.75 eV": 0.01, "1 eV": 0.1, "1.25 eV": 0.18, "1.5 eV": 0.41, "2 eV": 0.32, "3 eV": 0.76, "5 eV": 0.59}, "colour_CIELAB": {"L*": 30, "a*": 3, "b*": -7, "C*": 8}, "sunlight_absorbed_by_an_opaque_piece_percent": 93, "daylight_through_a_10_nm_film_percent": 97, "width_of_hyperbolic_range_eV": null, "absorption_of_a_small_sphere_in_water_um2_per_um3": {"400 to 700 nm": 2.3, "700 to 1350 nm": 1.1}, "mean_interband_ε2_from_800_to_2500_nm": 0.14}, "ground_state": {"method": "r²SCAN+U", "program": "dft", "energy_above_hull_meV_per_atom": 89, "magnetic_order": "ferromagnetic"}, "notes_on_the_results": {"notes": ["The free electrons' plasma energy is 0.60 eV (1.0 at 55° from b, 0.3 at 39° from c and 0.3 at 37° from b). The plasmon is given for light polarised in the direction in which the crystal conducts best. With the transitions between bands, the lowest plasmon lies at 0.64 eV, where that polarisation's ε₁ rises through zero and ε₂, with the free electrons' part, is 0.34.", "Up to 8 eV, the mean ε₂ of the transitions between bands has local peaks of 0.40 at 1.6 eV, 0.98 at 3.4 eV, 0.86 at 4.3 eV and 0.59 at 5.0 eV. For light polarised in the direction in which the crystal conducts best, the ε₂ of the transitions between bands first reaches 1 at 3.34 eV. It stays under 1 from the plasmon up to 3.34 eV, which is a clear window of 2.70 eV.", "Between 0.5 and 5 eV, a small sphere of it in water absorbs with its most prominent peak at 4.36 eV, where its cross-section for each volume is 11 μm² per μm³ and ε is 2.2 + 0.83i. The sphere's plasmon needs ε₁ near −3.5 and a small ε₂.", "From 0.41 eV to 0.60 eV the crystal is hyperbolic: ε₁ is negative for one polarisation and positive for another, and in both larger in size than ε₂. The loss matters least at 0.43 eV, where ε is −3.7 + 1.1i at 55° from b and 0.68 + 0.15i at 37° from a. Its lower end is set by the positive ε₁, and just beyond it ε is 0.24 + 0.24i at 35° from a. Its upper end is set by the negative ε₁, and just beyond it ε is −0.32 + 0.40i at 55° from b.", "These are the figures of the magnetic order that is given, and can change much with that order. The plasma energy and colour can be far off if the moments are false. Correlation, which makes the electrons of a narrow f band heavier, is left out, so the real plasma energies are probably lower. Its magnetic order, with its orbitals, has less symmetry than the structure, and so adds to any difference between polarisations. Domains, or warmth, would average that part out. r²SCAN+U misplaces the f levels of Pu, so the transitions from or to them are unreliable.", "The order of its spins splits polarisations that the structure makes alike, so its contrast between polarisations and any hyperbolic range may owe something to that order, and aren't given as values.", "The remaining notes are on the crystal's structure and ground state.", "The lowest calculated mixture of competing phases rests on the fitted energy of Pu, with which that metal's compounds can be off by 1 eV for each of its atoms. Alloys and other metal-rich compounds of Pu are left out in r²SCAN+U, and one of them might lower the mixture.", "An order of the f orbitals strains the crystal by up to 1.3% and shifts atoms by up to 0.05 Å, which is averaged out in the structure that is given.", "The crystal comes out as a metal with its U, which suits insulators: a U favours moments, and an order of charges or orbitals that would open a gap can be missed."]}, "run_times": {"this_property": ["r²SCAN+U single point with independent-particle optics (11 atoms, 432 k-points, 93 empty bands, k·p interpolation between the k-points, spin-polarised): 21 min on 16 vCPUs (AMD EPYC)."]}}